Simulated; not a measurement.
{"formula": "La2ScIr4Si3", "space_group": "P-4m2", "property": "Bader charges", "method": {"name": "r²SCAN, with Bader's analysis of the density", "program": "our DFT code", "known_error": "In our tests on over 100 crystals, our DFT code's and VASP's mean charges of an element differed by 0.01 e in the median, and by about 0.3 e at most, in perchlorates, where our DFT code's match a calculation with all the electrons."}, "notes": ["Sites are numbered by element in the order of the structure's list, and are given only where an element's atoms differ by 0.05 e or more.", "A Bader charge is not an oxidation state: in a salt it's usually smaller, and in an alloy it also counts how the atoms share the space.", "Our own script averages the atoms' charges, and gives any maximum of the density on a bond between two like atoms of a non-metal or metalloid to those atoms.", "Electrons between the atoms, as in an electride, count as an atom's unless the density has a maximum there.", "The values leave out spin–orbit coupling."], "structure": {"cell": {"a": 4.158, "c": 10.644}, "sites": [["La", "2g", 0, 0.5, 0.2574], ["Sc", "1a", 0, 0, 0], ["Ir", "1c", 0.5, 0.5, 0.5], ["Ir", "1d", 0, 0, 0.5], ["Ir", "2g", 0, 0.5, 0.8506], ["Si", "1b", 0.5, 0.5, 0], ["Si", "2g", 0, 0.5, 0.6191]], "relaxed_in": "r²SCAN", "starting_structure": "a calculated one from the Alexandria database"}, "values": {"mean_charges_e": {"La": 1.58, "Sc": 1.51, "Ir": -1.6, "Si": 0.57}, "charges_of_unlike_sites_e": {"Ir1": -1.38, "Ir2": -1.44, "Ir3": -1.79, "Si1": -0.05, "Si2": 0.89}, "mean_basin_volumes_Å3": {"La": 19.9, "Sc": 10.3, "Ir": 23.6, "Si": 13.2}}, "ground_state": {"method": "r²SCAN", "program": "our DFT code", "energy_above_hull_meV_per_atom": 38, "magnetic_order": "none"}, "run_times": {"this_property": ["Our DFT code, r²SCAN single point with Bader charges (10 atoms, 486 k-points): 45 s on 4 vCPUs (AMD EPYC)."]}}